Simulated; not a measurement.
{"formula": "FeCoAs4", "space_group": "P2/m", "property": "Bader charges", "method": {"name": "r²SCAN, with Bader's analysis of the density", "program": "our DFT code", "known_error": "In our tests on over 100 crystals, our DFT code's and VASP's mean charges of an element differed by 0.01 e in the median, and by about 0.3 e at most, in perchlorates, where our DFT code's match a calculation with all the electrons."}, "notes": ["A Bader charge is not an oxidation state: in a salt it's usually smaller, and in an alloy it also counts how the atoms share the space.", "Our own script averages the atoms' charges, and gives any maximum of the density on a bond between two like atoms of a non-metal or metalloid to those atoms.", "Electrons between the atoms, as in an electride, count as an atom's unless the density has a maximum there.", "The remaining notes are on the crystal's structure and ground state.", "r²SCAN puts the magnetic metals Cr, Fe and Co too low in energy beside many of their compounds, so one that has been made can seem unstable, most of all where that element is among its competing phases.", "r²SCAN can give a metal moments that are too large, or that the real one lacks, and can choose the wrong order."], "caution": "The crystal's structure or ground state is in some doubt; see the notes after the results.", "structure": {"cell": {"a": 5.185, "b": 2.983, "c": 5.94, "beta": 90.1}, "sites": [["Fe", "1a", 0, 0, 0], ["Co", "1h", 0.5, 0.5, 0.5], ["As", "2m", 0.1797, 0, 0.3618], ["As", "2n", 0.3167, 0.5, 0.867]], "relaxed_in": "r²SCAN", "starting_structure": "a calculated one from the Materials Project"}, "values": {"mean_charges_e": {"Fe": 0.32, "Co": 0.21, "As": -0.13}, "mean_basin_volumes_Å3": {"Fe": 10.6, "Co": 11.1, "As": 17.5}}, "ground_state": {"method": "r²SCAN", "program": "our DFT code", "energy_above_hull_meV_per_atom": 18, "magnetic_order": "ferrimagnetic", "kind_of_order_is_decided_in_this_method": false}, "notes_on_the_results": {"notes": ["The remaining notes are on the crystal's structure and ground state.", "The magnetic order is undecided, since the lowest states are too close to rank with confidence."]}, "run_times": {"this_property": ["Our DFT code, r²SCAN single point with Bader charges (6 atoms, 924 k-points, spin-polarised): 44 s on 16 vCPUs (AMD EPYC)."]}}